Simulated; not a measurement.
{"formula": "Pd4Ga", "space_group": "Fdd2", "property": "electric field gradients and quadrupole couplings", "method": {"name": "r²SCAN", "program": "our DFT code", "known_error": "In our tests on 74 crystals, 83 quadrupole couplings of various elements lay typically 10% from the measured ones, and within 25% four times in five, though small ones can be far off."}, "notes": ["The gradients are for atoms at rest. Vzz is the tensor's principal value of largest size. A coupling is the size of eQVzz/h, for the isotope's tabulated quadrupole moment Q (Stone, IAEA, INDC(NDS)-0833, 2021). A site's number counts its element's sites in the structure's order."], "caution": "Some of these results are doubtful; see the notes after them.", "values": {"sites": {"Pd1": {"Vzz_1e21_V_per_m2": -4.74, "asymmetry": 0.47, "isotope": "105Pd", "quadrupole_coupling_size_MHz": 75.6, "highest_NQR_line_MHz": 21.8}, "Pd2": {"Vzz_1e21_V_per_m2": -3.05, "asymmetry": 0.8, "isotope": "105Pd", "quadrupole_coupling_size_MHz": 48.8, "highest_NQR_line_MHz": 13.3}, "Ga": {"Vzz_1e21_V_per_m2": 2.65, "asymmetry": 0.22, "Vzz_axis": "at 45° to its shortest bond (to Pd)", "isotope": "69Ga", "quadrupole_coupling_size_MHz": 11.0, "highest_NQR_line_MHz": 5.53}}}, "structure": {"cell": {"a": 9.521, "b": 13.107, "c": 4.783}, "sites": [["Pd", "16b", 0.0345, 0.197, 0], ["Pd", "16b", 0.0384, 0.0976, 0.5037], ["Ga", "8a", 0, 0, 0.034]], "relaxed_in": "r²SCAN", "starting_structure": "a calculated one from the Alexandria database"}, "ground_state": {"method": "r²SCAN", "program": "our DFT code", "energy_above_hull_meV_per_atom": 69, "magnetic_order": "none"}, "notes_on_the_results": {"notes": ["By Löwdin's projections, Ga's p orbital along the axis of Vzz holds 0.68 electrons, and the two across it 0.72 each on average. These counts move charge from anions to cations, so they compare only between sites with like neighbours, and to about 0.03 electron. In our tests an imbalance of under 0.2 electron followed the gradient poorly.", "The gradient at Pd1 and Pd2 is what is left of large parts that cancel. In our repeats of gradients over 0.3 × 10²¹ V/m² that passed our other checks, our DFT code's and VASP's sizes differed by over a quarter at 3 of 36 sites of Pd and 12 of 55 of Pt.", "At Pd1 and Pd2, a coarser mesh of k-points may change the gradient by up to a quarter, or by 0.04 × 10²¹ V/m² where it is small."]}, "run_times": {"this_property": ["Our DFT code, r²SCAN single point with electric field gradients, 2 runs (10 atoms): 16 s (1,372 k-points) and 47 s (2,916 k-points) on 16 vCPUs (AMD EPYC).", "Our DFT code, r²SCAN single point (10 atoms, 648 k-points): 40 s on 4 vCPUs (AMD EPYC).", "Together these used 19 vCPU-minutes."]}}